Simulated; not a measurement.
{"formula": "Ti3TeCl7", "space_group": "P3m1", "property": "band gap and magnetic moments under pressure", "method": {"name": "r²SCAN+U+rVV10 (U = 1.4 eV on Ti), from cells of slightly less and more volume with the shape and atoms relaxed, at 0 K", "program": "dft", "known_error": "In our tests of r²SCAN on nine mostly stiff crystals without moments, the gap's dE/d ln V was on average 1.0 eV from the measured one and its dE/dP 7 meV per GPa, though a soft crystal's error per GPa can be many times that, and those tests say nothing of a magnet's slopes."}, "notes": ["Its molecules, chains or layers are only weakly bound to one another, so the modulus, and any slope per GPa, is rough.", "The slopes leave out spin–orbit coupling, which can change them.", "The remaining notes are on the crystal's structure and ground state.", "In our tests on five chlorides and bromides, the gap in r²SCAN with a U was up to 1.5 eV too narrow.", "r²SCAN+U+rVV10 can choose the wrong magnetic order, or give one to a crystal that really has none.", "A U can give moments to a compound with one d electron that really has none, as it does the metal SrVO₃, and VO₂, whose ions really pair."], "caution": "Some of these results are doubtful; see the notes after them.", "structure": {"cell": {"a": 7.227, "c": 6.249}, "sites": [["Ti", "3d", 0.1627, 0.8373, 0], ["Te", "1a", 0, 0, 0.2925], ["Cl", "1b", "1/3", "2/3", 0.7626], ["Cl", "3d", 0.4923, 0.5077, 0.2063], ["Cl", "3d", 0.8382, 0.1618, 0.7839]], "relaxed_in": "r²SCAN+U+rVV10 (U = 1.4 eV on Ti)", "starting_structure": "a calculated one, made by putting other elements into a structure from the Materials Project or the Crystallography Open Database and relaxing it with the learned potential PET-OMat"}, "values": {"gap_slope_with_pressure_meV_per_GPa": -35.4, "gap_slope_with_log_volume_eV": 0.47, "least_direct_gap_slope_with_log_volume_eV": 0.38, "log_moment_slope_with_log_volume": 0.02, "hydrostatic_bulk_modulus_GPa": 13.4}, "ground_state": {"method": "r²SCAN+U+rVV10", "program": "dft", "energy_above_hull_meV_per_atom": 30, "band_gap_eV": 1.23, "band_gap_with_spin_orbit_eV": 1.17, "magnetic_order": "ferromagnetic"}, "notes_on_the_results": {"notes": ["With 2% less and more volume (steps of 0.02 in ln V), and the shape and atoms relaxed, in the same magnetic order, the pressure changes by +0.29 and −0.24 GPa, which is a bulk modulus of 13.4 GPa. Each 1% of volume changes a by 0.16% and c by 0.68%.", "The r²SCAN+U+rVV10 gap changes by −9 meV when squeezed and by +10 meV when stretched, so dE/d ln V is 0.47 eV and dE/dP is −35.4 meV per GPa.", "The least direct gap changes by −7 meV when squeezed and by +8 meV when stretched, so its dE/d ln V is 0.38 eV and its dE/dP is −28.3 meV per GPa.", "The integral of the spin density's size, which is 0.32 μB per atom, changes by −0.04% when squeezed and by +0.04% when stretched, so d ln m/d ln V is 0.02. The net moment doesn't change.", "A slope of under 1 eV in the volume is within the method's error, so even its sign is unsure.", "The remaining notes are on the crystal's structure and ground state.", "The crystal's relaxation moved far from the starting structure."]}, "run_times": {"this_property": ["r²SCAN+U+rVV10 relaxation in a fixed cell, 5 runs (11 atoms, 150 k-points, spin-polarised): from 14 s (1 step) to 64 s (5 steps) on 16 vCPUs (Intel Xeon), summing to 3.0 min.", "r²SCAN+U+rVV10 single point with band energies, 3 runs (11 atoms, 150 k-points, bands at 35 k-points, spin-polarised): 18 to 22 s each on 16 vCPUs (Intel Xeon), summing to 60 s.", "Together these used 63 vCPU-minutes."]}}